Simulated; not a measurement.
{"title": "On bare monoclinic ZrO₂(-111), one Zr atom takes 3 SCH₃", "sort": "removal by an acid", "process": "A model of a step in thermal atomic layer etching. Materials and reagents are varied systematically, so this pair needn't be a known or workable etch.", "surface": "bare monoclinic ZrO₂(-111). The reacting atom is one of the top Zr atoms, chosen for its low coordination. It starts with 6 O as neighbours.", "notation": "Each energy is that of its equation's right side less the left, so it's negative where energy is released. What isn't in square brackets is a gas.", "series": [{"series": "On oxides, a metal atom takes 3 SCH₃", "what_changes": "the surface", "here": "bare monoclinic ZrO₂(-111)"}, {"series": "On bare monoclinic ZrO₂(-111), one Zr atom takes 3 of an anionic ligand", "what_changes": "the ligand", "here": "SCH₃"}, {"series": "On bare monoclinic ZrO₂(-111), one Zr atom takes one SCH₃ after another", "what_changes": "their number", "here": 3}], "method": {"slab": "The slab was cut from the bulk crystal, with 3 trilayers, of which the lowest is held. Its back is bare and relaxed. For this record DFT relaxed all but the 36 held atoms of the slab's 108 (Zr₃₆O₇₂), in a periodic cell of 11.97 by 12.18 Å at 114° (1.33 nm²) that is 27.5 Å high.", "dft": "Plane-wave PAW DFT in our DFT code, with a cutoff of 570 eV (around which the plane waves fade out), the Γ point alone, Gaussian smearing of 0.02 eV and a dipole correction. Each gas is one molecule in a box, at the same cutoff. Structures were converged on r²SCAN+rVV10's own forces, to 0.03 eV/Å unless a doubt says otherwise, by our optimiser, in which a learned potential only chooses the next point. Each energy is then a single point with a search for lower electronic states, magnetic ones included. The values in HSE06-D3(BJ), rev-vdW-DF2, RPBE and ωB97M-V are such single points on r²SCAN+rVV10's structures, and not those methods' own minima or saddles. RPBE has no dispersion term, so can put a state that dispersion binds, as it does a large adsorbed molecule, far too high.", "search": "Each changed surface was searched with the potential PET-MAD-S 1.6, learned from r²SCAN without spin, with D3(BJ) added, in 480 to 528 relaxations from random starts, short hot dynamics, ligands placed anew, hops of anions and hops of protons. Only forms in which every ligand is whole and bonded to the reacting atom, and no other metal atom has moved by over 1.6 Å, were counted. Those counts include a deeper search, from new starts and with more moves of anions, for the surface with 2 SCH₃ on its Zr atom and 2 H on its O atoms and the surface with 3 SCH₃ on its Zr atom and 3 H on its O atoms. For the surface with 2 SCH₃ on its Zr atom and 2 H on its O atoms, DFT also relaxed a form that was found from another start, or on the matching slab of Hf. For the surface with 3 SCH₃ on its Zr atom and 3 H on its O atoms, DFT also relaxed a form that was found from another start, or on the matching slab of Hf. More starts were then made from these states' forms and their relatives' (with other ligands, or more or fewer, on this slab or a like one), and most were first relaxed and ranked with a second learned potential. Such a start led DFT to the given form of [the surface with 2 SCH₃ on its Zr atom and 2 H on its O atoms] and [the surface with 3 SCH₃ on its Zr atom and 3 H on its O atoms]. This record's counts and times leave out that ranking, and the starts that weren't kept. Molecules' shapes and spins were searched with the learned potential OrbMol-v2. DFT relaxed the lowest one or few of each, and its own lowest is given. A lower form may exist."}, "known_errors": ["This sort missed our check against whether acetylacetone etches oxide powders continuously, a little or not at all, which tests only an order. Over 9 cases, the energy of an atom's whole removal from one flat face in r²SCAN+rVV10 put 7 of 20 like pairs (35%) in the measured order, where the mark was 75% and chance gives 50%. So these energies alone don't tell which oxides an acid etches. No other acid was tested. Split afterwards, 4 of 6 pairs of one valence were right, but only 3 of the other 14. The likely reason is that these energies lack the entropy of the gas that is used up, and so favour a metal that takes more ligands.", "A search with twice the effort and another seed led DFT to a form of one of the changed surfaces over 0.1 eV lower in 11 of 46 repeated cases (by up to 1.33 eV). Those repeats were made without any deeper search. On halides, slabs with 1.5 to 2.1 times the atoms changed 12 cases' energies by 0.076 eV on average (2.1% of their mean size), and by at most 0.22. VASP, on the same structures and where it found the same total moments, changed 26 cases' energies by 0.035 eV on average (1.3% of their mean size), and by at most 0.18. A finer k-mesh changed 24 cases' energies by 0.007 eV on average (0.2% of their mean size), and by at most 0.08.", "With two or more ligands on the atom, one search alone can miss a far lower form. ", "Molecules and crystals passed our check of the changes between like cases, against measured or tabulated enthalpies, which include the vibrations that these energies lack. r²SCAN+rVV10's mean errors, with their shares of the enthalpies' mean size, were 0.17 eV (5%) for 19 sublimations of halides, 0.10 eV (9%) for 13 gaseous dimers and adducts, 0.31 eV (33%) for 9 gas reactions that each exchange two to four F for Cl (half of it from InF₃ alone) and 0.33 eV (35%) for 4 reactions that form gaseous acetylacetonates. In the first two groups its values mostly lie above the enthalpies. On r²SCAN+rVV10's structures the four shares were 4, 8, 50 and 52% in HSE06-D3(BJ); 11, 10, 39 and 46% in rev-vdW-DF2; 43, 42, 41 and 53% in RPBE; 4, 5, 35 and 24% in ωB97M-V.", "Energies are electronic ones, extrapolated to no smearing, with no zero-point, thermal or entropy terms and no spin–orbit coupling. They hold for this slab and coverage, and the slab's size wasn't varied for this case.", "These are differences between minima. No barrier was calculated, nor any decomposition of the ligands, and each gas is the one written molecule, though some would condense or form larger ones."], "values": [{"quantity": "energy to take up the last ligand from its acid", "definition": "[the surface with 2 SCH₃ on its Zr atom and 2 H on its O atoms] + CH₃SH → [the surface with 3 SCH₃ on its Zr atom and 3 H on its O atoms]", "eV": {"r²SCAN+rVV10": -0.13, "HSE06-D3(BJ)": -0.3, "rev-vdW-DF2": 0.05, "RPBE": 1.1, "ωB97M-V": -0.1}, "agreement": "The 4 methods with dispersion disagree on the sign, and span 0.35 eV, at least twice the size of r²SCAN+rVV10's value. RPBE, without dispersion, has the opposite sign to r²SCAN+rVV10."}], "notes": ["With 2 SCH₃, 1 of the surface's own O has changed site. That state's energy includes this, on which the methods can differ much.", "In the search for the surface with 3 SCH₃ on its Zr atom and 3 H on its O atoms, the learned potential met a form 0.81 eV below the given one, in which a ligand was no longer bonded to the reacting atom, and which DFT didn't calculate. That form was passed over, so the state may be metastable.", "With 3 SCH₃, 2 of the surface's own O have changed site. That state's energy includes this, on which the methods can differ much."], "states": {"about": "All of these are r²SCAN+rVV10's, unless a key names another method. An atom's number is its place in the cell, and a bonded neighbour is any atom within about 1.3 times the sum of the covalent radii. A slab's gap and edges are those of the whole thin slab at its k-points, surface states and underside included, so they aren't the material's own. The dipole is the whole cell's, and is positive where its positive end is on top. Numbers differ from state to state. Positions are those of the reacting atom, its ligands and their bonded neighbours, or of the atoms around a vacancy, with the vacuum along +z.", "each": [{"state": "the starting surface", "formula": "Zr₃₆O₇₂", "bonded_neighbours_Å": {"Zr99": "O106 1.98, O75 2.00, O96 2.13, O78 2.26, O105 2.27, O102 2.28"}, "bonds_that_tie_it_to_the_surface_Å": {"Zr99": [1.98, 2.0, 2.13, 2.26, 2.27, 2.28]}, "bader_charges_e": {"Zr99": 2.65}, "gap_eV": {"r²SCAN+rVV10": 4.17, "HSE06-D3(BJ)": 5.26}, "band_edges_from_the_vacuum_eV": {"r²SCAN+rVV10": {"highest_filled": -6.88, "lowest_empty": -2.71}, "HSE06-D3(BJ)": {"highest_filled": -7.57, "lowest_empty": -2.31}}, "dipole_e_Å": 0.0, "positions_Å": "O75 -0.26 2.79 12.31; O78 -3.07 3.64 12.66; O96 0.11 5.24 13.88; Zr99 -1.19 3.55 13.91; O102 -2.42 1.66 14.27; O105 -2.34 5.45 14.36; O106 0.34 2.67 14.81"}, {"state": "the surface with 2 SCH₃ on its Zr atom and 2 H on its O atoms", "formula": "Zr₃₆C₂H₈S₂O₇₂", "other_starts_relaxed_by_dft_lie_higher_by_eV": [0.07, 0.12, 0.26, 1.2, 1.27], "bonded_neighbours_Å": {"Zr99": "O75 2.09, O78 2.12, O105 2.16, O96 2.16, O102 2.20, S116 2.68, S111 2.86", "H109": "O106 0.97", "H110": "O107 0.96"}, "bonds_that_tie_it_to_the_surface_Å": {"Zr99": [2.09, 2.12, 2.16, 2.16, 2.2]}, "ligands'_bonds_to_metal_atoms_Å": ["SCH₃: S111–Zr89 2.62, S111–Zr99 2.86", "SCH₃: S116–Zr82 2.71, S116–Zr99 2.68"], "rise_from_its_starting_place_Å": 0.04, "bader_charges_e": {"Zr99": 2.59, "S111": -0.6, "S116": -0.62, "sum over the ligands": -1.2}, "gap_eV": {"r²SCAN+rVV10": 3.51, "HSE06-D3(BJ)": 4.39}, "dipole_e_Å": 0.23}, {"state": "the surface with 3 SCH₃ on its Zr atom and 3 H on its O atoms", "formula": "Zr₃₆C₃H₁₂S₃O₇₂", "other_starts_relaxed_by_dft_lie_higher_by_eV": [0.33, 0.65, 0.74, 0.97, 1.01, 1.02, 1.07, 1.09], "bonded_neighbours_Å": {"Zr99": "O75 2.02, O102 2.08, O78 2.12, O105 2.16, S122 2.76, S117 2.77, S112 2.79", "H109": "O108 0.97", "H110": "O106 0.97", "H111": "O96 0.96"}, "bonds_that_tie_it_to_the_surface_Å": {"Zr99": [2.02, 2.08, 2.12, 2.16]}, "ligands'_bonds_to_metal_atoms_Å": ["SCH₃: S112–Zr89 2.78, S112–Zr99 2.79", "SCH₃: S117–Zr82 2.74, S117–Zr99 2.77", "SCH₃: S122–Zr88 2.62, S122–Zr93 2.91, S122–Zr99 2.76"], "rise_from_its_starting_place_Å": 0.14, "bader_charges_e": {"Zr99": 2.53, "S112": -0.65, "S117": -0.63, "S122": -0.65, "sum over the ligands": -1.84}, "gap_eV": {"r²SCAN+rVV10": 3.47, "HSE06-D3(BJ)": 4.34}, "band_edges_from_the_vacuum_eV": {"r²SCAN+rVV10": {"highest_filled": -5.77, "lowest_empty": -2.3}, "HSE06-D3(BJ)": {"highest_filled": -6.29, "lowest_empty": -1.95}}, "dipole_e_Å": 0.48, "positions_Å": "O75 -0.19 2.91 12.56; O78 -3.02 3.62 12.64; Zr82 1.59 1.75 13.25; Zr88 2.37 5.86 13.48; Zr89 -4.30 2.06 13.45; Zr93 -1.06 7.06 13.55; O96 3.23 6.95 15.23; Zr99 -1.45 3.44 14.05; O102 -2.25 1.53 14.05; O105 -2.24 5.45 14.17; O106 2.27 -0.57 15.18; O108 -5.20 6.33 14.91; H109 -5.30 5.67 15.60; H110 1.76 0.15 15.58; H111 2.84 7.74 15.62; S112 -3.60 3.34 15.82; C113 -3.64 1.69 16.63; H114 -4.31 0.99 16.11; H115 -4.03 1.83 17.64; H116 -2.64 1.28 16.67; S117 0.25 1.95 15.64; C118 1.28 2.72 16.93; H119 1.60 1.93 17.61; H120 0.70 3.46 17.48; H121 2.16 3.20 16.50; S122 0.45 5.13 15.11; C123 -0.10 6.48 16.21; H124 0.17 7.47 15.81; H125 0.41 6.37 17.16; H126 -1.18 6.39 16.37"}, {"state": "CH₃SH", "formula": "CH₄S", "bonded_neighbours_Å": {"H1": "S2 1.34"}, "bader_charges_e": {"H1": -0.06, "S2": 0.02}}]}, "run_times": ["r²SCAN+rVV10 relaxation in our DFT code, with the learned potential PET-MAD choosing the steps, 18 runs (108 to 126 atoms): 32 to 803 s each on 16 vCPUs (AMD EPYC, AMD EPYC 9755, Intel Xeon).", "r²SCAN+rVV10 single point in our DFT code, with a search for lower electronic states, 18 runs (108 to 126 atoms): 66 to 228 s each on 16 vCPUs (AMD EPYC, AMD EPYC 9755, Intel Xeon, Intel Xeon 6975P-C).", "search for low forms with the learned potential PET-MAD and D3(BJ), 6 runs (111 to 126 atoms): 1,216 to 3,160 s each on 16 vCPUs (AMD EPYC, Intel Xeon).", "search for low forms with the learned potential PET-MAD and D3(BJ), 2 runs (108 to 111 atoms): 1,792 to 2,085 s each on 32 vCPUs (AMD EPYC, Intel Xeon).", "rev-vdW-DF2 single point in our DFT code, with a search for lower electronic states, 3 runs (108 to 126 atoms): 32 to 106 s each on 16 vCPUs (AMD EPYC, AMD EPYC 9755).", "RPBE single point in our DFT code, with a search for lower electronic states, 3 runs (108 to 126 atoms): 24 to 84 s each on 16 vCPUs (AMD EPYC, AMD EPYC 9755).", "HSE06-D3(BJ) single point in our DFT code, with a search for lower electronic states (108 atoms): 20 s on one H200.", "ωB97M-V single point in our DFT code, with a search for lower electronic states (108 atoms): 36 s on one H200.", "HSE06-D3(BJ) single point in our DFT code, with a search for lower electronic states, 2 runs (120 to 126 atoms): 20 to 22 s each on one H100.", "ωB97M-V single point in our DFT code, with a search for lower electronic states, 2 runs (120 to 126 atoms): 43 to 50 s each on one H100.", "search for a molecule's low forms with the learned potential OrbMol-v2 (6 atoms): 11 s on 8 vCPUs (AMD EPYC).", "r²SCAN+rVV10 relaxation of a molecule in our DFT code, with the learned potential OrbMol-v2 choosing the steps (6 atoms): 18 s on 16 vCPUs (AMD EPYC).", "r²SCAN+rVV10 single point of a molecule in our DFT code, with a search for lower electronic states (6 atoms): 41 s on 8 vCPUs (AMD EPYC).", "rev-vdW-DF2 single point of a molecule in our DFT code, with a search for lower electronic states (6 atoms): 25 s on 8 vCPUs (AMD EPYC).", "RPBE single point of a molecule in our DFT code, with a search for lower electronic states (6 atoms): 13 s on 8 vCPUs (AMD EPYC).", "HSE06-D3(BJ) single point of a molecule in our DFT code, with a search for lower electronic states (6 atoms): 25 s on 8 vCPUs (AMD EPYC).", "ωB97M-V single point of a molecule in our DFT code, with a search for lower electronic states (6 atoms): 85 s on 8 vCPUs (AMD EPYC)."]}